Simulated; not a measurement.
{"formula": "La2Ru3Si", "space_group": "R-3m", "property": "Bader charges", "method": {"name": "r²SCAN, with Bader's analysis of the density", "program": "our DFT code", "known_error": "In our tests on over 100 crystals, our DFT code's and VASP's mean charges of an element differed by 0.01 e in the median, and by about 0.3 e at most, in perchlorates, where our DFT code's match a calculation with all the electrons."}, "notes": ["A Bader charge is not an oxidation state: in a salt it's usually smaller, and in an alloy it also counts how the atoms share the space.", "Our own script averages the atoms' charges, and gives any maximum of the density on a bond between two like atoms of a non-metal or metalloid to those atoms.", "Electrons between the atoms, as in an electride, count as an atom's unless the density has a maximum there."], "values": {"mean_charges_e": {"La": 1.23, "Ru": -0.78, "Si": -0.1}, "mean_basin_volumes_Å3": {"La": 19.3, "Ru": 19.0, "Si": 15.0}}, "structure": {"cell": {"a": 5.706, "c": 11.772}, "sites": [["La", "6c", 0, 0, 0.3666], ["Ru", "9d", 0.5, 0, 0.5], ["Si", "3a", 0, 0, 0]], "relaxed_in": "r²SCAN", "starting_structure": "a calculated one from the Alexandria database"}, "ground_state": {"method": "r²SCAN", "program": "our DFT code", "energy_above_hull_meV_per_atom": 76, "magnetic_order": "none"}, "run_times": {"this_property": ["Our DFT code, r²SCAN single point with Bader charges (6 atoms, 10×10×10 k-mesh): 23 s on 4 vCPUs (AMD EPYC)."]}}